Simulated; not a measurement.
{"property": "XPS core-level shifts at a defect", "host": "wurtzite GaN", "formula": "GaN", "space_group": "P6_3mc", "defect": "an interstitial Ga", "symbol": "Ga_i(+3)", "charge": 3, "series": ["Core-level shifts of the host's atoms around native defects in wurtzite GaN"], "method": "Every value is calculated by DFT, and not measured, in the plane-wave PAW program VASP 6.6.1. The cell has 156 sites, on a lattice from r²SCAN in our DFT code, with one mean-value k-point, a cutoff of 410 eV, a finer grid for the density than usual and the PAW files Ga_d_GW and N. The start is the lowest state of this charge in an earlier search of many sites, shapes and spins, in r²SCAN and HSE06. Its relaxation is in the meta-GGA r²SCAN, as a closed shell. That state's bonds, charges and core levels are used to choose at most three atoms, within 5.5 Å of the defect. On that structure, r²SCAN, the screened hybrid HSE06 and the GGA PBEsol give each one's binding energy as the difference of two total energies (ΔSCF), without and with a whole core hole. Its electron leaves the cell, the valence electrons relax, and the atoms and the other core electrons are held. The hole has no spin, and there is no spin–orbit coupling. Such an energy holds a constant of the PAW file, so only its shift is given, from a reference in the same supercell. Our own code aligns each cell with the perfect one by its far atoms' core levels, and takes out the potential of a charged defect's images, as Kumagai and Oba's point charges (Phys. Rev. B 89, 195205) in the crystal's calculated static permittivity. Bader charges are from critic2, with the smooth valence density summed in the whole density's basins, so they can differ from all-electron ones. The warm-ups start from neutral atoms' density, which in a charged cell draws a harmless warning from VASP's mixer (BRMIX).", "definitions": "A positive shift is to a higher binding energy. It's that between two peaks of one sample, with one Fermi level, in the limit of few defects. A defect that moves the Fermi level also moves all the peaks together, which isn't counted. A charged defect's own potential is counted, with no screening by free carriers or by a nearby defect of the other sign. The initial-state part is from the Kohn–Sham core level in the ground state, and the screening part is the rest, which is negative where the electrons screen the hole better than at the reference. The final state is the one that an SCF with a closed shell reached, and there are no satellites, widths or intensities. Few atoms lie beside a dilute defect, so a shift doesn't show that its peak could be seen. A small v is a vacancy.", "lab_check": "This method missed its lab check, whose mark was a mean miss of 25%. On 36 shifts of a host's atom with one or two known bonds changed, r²SCAN's mean miss was 0.63 eV, or 56% of the measured shifts' mean size (59% in HSE06 and 52% in PBEsol). Of the 34 that were measured at 0.3 eV or more, it gave 33 the right sign and 1 almost no shift, but it gave the smaller shift of Si–H in silicon the wrong sign. All are lines of O, C, Si, Ge or As, so no metal's line was checked, and none was measured at a lone defect in a bulk crystal. They are of the same bond at a surface, at an interface or in a film, where its strain, screening and charge differ. Our shift was too large in 13 of the 14 where our defect was charged (mostly O–H), and too small in 15 of the 22 where it was neutral. On 6 shifts between two forms of a guest, mostly in heavily doped or implanted samples, r²SCAN's mean miss was 2.55 eV (89%), with every sign right. Most of that miss is from two shifts in SiO₂ between forms of opposite charge, which it made about 2.5 times too large.", "known_error": "In our tests in r²SCAN, a cell about twice as large moved 35 shifts at 16 charged defects by a mean 0.02 eV (1.5% of their mean size) and at most 0.08, and 12 shifts at 6 neutral ones by a mean 0.04 eV (6%) and at most 0.15, at a deep defect in silicon. A cutoff of 600 eV with harder PAW files for the light elements moved 20 shifts by a mean 0.01 eV (0.7%). Like atoms' core levels in the perfect cells differ by up to 0.04 eV, and mostly by under 0.01, so a shift of under 0.1 eV means little. Searching 61 defects again, with three times the random moves, found a lower state at 7 of their 183 stable charges (4%).", "notes": ["A list of an atom's neighbours stops at twelve or fourteen, and may skip mere contacts, so more atoms can lie within its range of lengths."], "lines": [{"line": "Ga 2p", "atom": "Ga1", "which": "part of the defect itself, on no site of Ga's own or sharing one", "neighbours_in_r²SCAN": "6 N at 1.95 to 2.49 Å and 6 Ga at 2.41 to 2.58 Å", "Bader_charge_in_r²SCAN_e": 1.54, "against": "the line of Ga in the perfect crystal", "shift_eV": {"r²SCAN": 2.83, "HSE06": 2.98, "PBEsol": 2.69}, "agreement_between_methods": "The three methods agree on the sign. They span 0.29 eV, or 10% of their mean size.", "parts_in_r²SCAN_eV": {"initial_state": 3.13, "screening": -0.3}, "alignment_and_images_included_in_r²SCAN_eV": 1.07, "reference_sites_in_r²SCAN": [{"neighbours": "4 N at 1.95 Å", "Bader_charge_e": 1.61}]}, {"line": "N 1s", "atom": "N3", "which": "the N whose bonds the defect changes most, or one of several such, which is on or near a site of its own, 1.9 Å from the nearest part of the defect", "neighbours_in_r²SCAN": "5 Ga at 1.95 to 2.14 Å", "Bader_charge_in_r²SCAN_e": -1.64, "against": "the line of N in the perfect crystal", "shift_eV": {"r²SCAN": 1.75, "HSE06": 1.82, "PBEsol": 1.69}, "agreement_between_methods": "The three methods agree on the sign. They span 0.13 eV, or 7% of their mean size.", "parts_in_r²SCAN_eV": {"initial_state": 1.97, "screening": -0.22}, "alignment_and_images_included_in_r²SCAN_eV": 1.05, "reference_sites_in_r²SCAN": [{"neighbours": "4 Ga at 1.95 Å", "Bader_charge_e": -1.61}]}], "structure_in_r²SCAN": {"shape": "One Ga lies between the sites, with 6 N at 1.95 to 2.49 Å and 6 Ga at 2.41 to 2.58 Å.", "largest_force_eV_per_Å": 0.02, "triplet_above_the_closed_shell_at_this_structure_and_k_point_eV": 2.77, "nearest_and_most_shifted_atoms": {"columns": "atom, x, y and z (Å from the defect's middle), Bader charge (e), and initial-state shift (eV; Ga 2p and N 1s) from its own site in the perfect crystal, or for one of the defect's own atoms from its reference", "rows": ["Ga1 0.000 0.000 0.000 +1.54 +3.13", "N2 -1.525 0.887 0.821 -1.64 +1.97", "N3 0.002 -1.766 0.820 -1.64 +1.97", "N4 1.530 0.883 0.820 -1.64 +1.97", "Ga5 -1.754 1.021 -1.302 +1.57 +1.97", "Ga6 0.006 -2.034 -1.301 +1.57 +1.97", "Ga7 1.766 1.017 -1.298 +1.57 +1.96", "N8 -1.554 -0.899 -1.708 -1.60 +1.68", "N9 0.007 1.805 -1.711 -1.60 +1.68", "N10 1.566 -0.902 -1.711 -1.60 +1.68", "Ga11 -1.730 -1.000 1.630 +1.59 +1.66", "Ga12 1.730 -1.001 1.630 +1.58 +1.65", "Ga13 0.005 2.001 1.632 +1.59 +1.65", "N14 -3.216 -1.860 0.857 -1.60 +1.08", "N15 3.219 -1.858 0.858 -1.60 +1.07", "N16 0.003 3.723 0.862 -1.60 +1.08"]}, "primitive_cell_Å": ["3.1839 0.0000 0.0000", "-1.5920 2.7574 0.0000", "0.0000 0.0000 5.1846"], "supercell_matrix": [[3, -1, 1], [-2, -3, 2], [1, -2, -2]], "nearest_image_Å": 12.6}, "run_times": ["r²SCAN relaxation in VASP, with core levels and a triplet's single point (157 atoms): 939 s on 16 vCPUs (AMD EPYC).", "r²SCAN relaxation of the perfect cell in VASP, with core levels (156 atoms): 701 s on 16 vCPUs (AMD EPYC).", "r²SCAN single point in VASP, and its Bader charges in critic2, 2 runs (156 to 157 atoms): 605 to 635 s each on 16 vCPUs (AMD EPYC).", "r²SCAN single points without a core hole and with each, in VASP, from a semilocal warm-up, 3 runs (156 to 157 atoms): 970 to 1,350 s each on 16 vCPUs (AMD EPYC).", "HSE06 single point without a core hole, in VASP, from a semilocal warm-up, 2 runs (156 to 157 atoms): 2,555 to 3,015 s each on 16 vCPUs (AMD EPYC).", "HSE06 single point with a core hole, in VASP, from a semilocal warm-up, 4 runs (156 to 157 atoms): 1,786 to 3,526 s each on 16 vCPUs (AMD EPYC, Intel Xeon).", "PBEsol single points without a core hole and with each, in VASP, from a semilocal warm-up, 3 runs (156 to 157 atoms): 486 to 920 s each on 16 vCPUs (AMD EPYC).", "PBEsol single point without a core hole, in VASP, from a semilocal warm-up (156 atoms): 181 s on 16 vCPUs (Intel Xeon)."]}